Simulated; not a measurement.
{"material": "amorphous SiO₂/largely crystalline HfO₂ with an oxide layer of 75% Tc and 25% Na", "family": "dipole layers between amorphous silica and largely crystalline hafnia", "design": {"dopant": "Na", "codopant": "Tc", "share": 75}, "added_cations_1e14_per_cm2": {"Na": 1.81, "Tc": 5.44}, "method": "Learned potentials made this structure. NEP89 quenched the two films, and PET-MAD relaxed them, and then, with every mass set to 25 u, melted the middle of the stack at 5000 K, held it at 3200 K for 4.5 ps, cooled it to 1400 K in 9 ps and then to 100 K, and relaxed it. r²SCAN at 500 eV (PAW, Γ point, dipole correction) then relaxed it for up to 12 steps, towards 0.12 eV/Å. Atoms tagged 0 stayed where the potentials put them, and those tagged 2 moved as one body. The undoped stacks' and crystalline oxides' values were calculated beforehand in the DFT code, with the same PAW files. A threshold shift is the vacuum step of a blank, which is the same stack with a layer of HfO₂, less this stack's. In trials with Tc alone, no chain of bonds joined the silica to the hafnia in 8 of 11 cells. The shift of such a cell is that of two separate faces with the oxide between them, and not of a bonded gate stack.", "check_against_measurements": "This method missed its check: for six elements, differences between mean shifts were 0.32 V off, where 0.25 was allowed and predicting no change gives 0.44. That supports a large change's direction, and not its size. The other quantities are unchecked. No measured shift was compared for Na. No measured shift was compared for Tc.", "limits": "There is no silicon channel, gate metal or fixed charge, and the layer was put at the interface by hand. The potentials have no explicit long-range electrostatics. PET-MAD's energies favour large dipoles more than r²SCAN's do, so it probably exaggerates differences between layers. The slab's free faces can set its gap. The melt's height is fixed by an assumed volume for each oxide, which the added thickness mostly repeats.", "note": "This is one small glass. Its step scatters from glass to glass by 0.6 to 1.2 V, depending on the layer, so only the mean of many is a prediction. A state's shares are as the DFT code divides it among the atoms, and another division would give other shares.", "zero_of_the_shifts": "The blank only adds HfO₂ to HfO₂, which should shift nothing, yet its vacuum step lies 0.26 ± 0.05 V from that of the stack with no layer, for an unknown cause. So the zero of these shifts is unsure by about that much, and those from the blank were mostly more negative than the measured ones.", "r2SCAN": {"vacuum_step_hafnia_less_silica_eV": 0.388, "slab_gap_eV": 0.761, "highest_filled_state_shares": {"O": 0.96, "Si": 0.0, "Hf": 0.04, "Tc": 0.0, "Na": 0.0}, "lowest_empty_state_shares": {"O": 0.46, "Si": 0.0, "Hf": 0.04, "Tc": 0.51, "Na": 0.0}, "threshold_shift_V": -2.014, "largest_force_left_eV_per_angstrom": 0.751, "dopants": {"Na": {"effective_coordination_number": 4.16, "oxygen_bond_angstrom": 2.409, "share_of_its_oxygens_on_Si": 0.11, "share_of_its_oxygens_on_Hf": 0.56}, "Tc": {"effective_coordination_number": 4.3, "oxygen_bond_angstrom": 1.757, "share_of_its_oxygens_on_Si": 0.0, "share_of_its_oxygens_on_Hf": 0.71}}, "Si_O_Si_bridges": 48, "oxygens_on_one_Si": 0, "O_O_bonds": 0}, "structure_from_the_learned_potentials": {"cell_angstrom": [10.5, 10.5, 32.0], "elements": "O O O Si O Si Si Si O O O O O O Si O Si Si O O O O O O Si O Si O O Si Si Si O Si O O O Si Si O O O O O O O O Si O O O Si O Si O O O O O O Si O Si O Si O Si O Si O Si O O O O O O O Hf O O O O O O Hf Hf Hf O Hf O Hf O O Hf O O O O O O O O O O Hf O O Hf O O O O Hf O Hf Hf O O O O Hf O Hf O O Hf O O O Hf Hf O O Hf Hf Hf Hf O Hf Hf O O Hf O O O O Tc Na O O O O Tc O O O Tc O O O Na O Tc O O Tc O Tc O O O O", "tags": "101000111111111001111000110001010101111100111011101011100000001001110000112112112122122211111222121211211222112211112222212112211111212222212221111111111111111111111111111111", "positions_angstrom": [[5.696, 7.814, 11.741], [4.009, 0.845, 6.066], [1.137, 1.476, 12.424], [4.506, 9.771, 6.181], [3.148, 3.468, 6.534], [2.521, 4.906, 7.13], [3.275, 4.939, 10.07], [9.084, 2.961, 9.573], [5.329, 10.303, 12.638], [9.832, 5.678, 11.247], [9.251, 2.454, 12.803], [10.29, 9.126, 12.56], [1.893, 5.547, 10.598], [8.399, 7.252, 12.636], [5.246, 1.432, 12.471], [4.399, 2.02, 8.426], [7.486, 9.611, 6.373], [3.96, 1.989, 9.984], [3.669, 1.504, 12.992], [2.947, 0.809, 10.524], [7.678, 9.686, 12.123], [7.993, 0.663, 6.231], [10.472, 0.589, 6.616], [8.596, 8.468, 5.958], [6.164, 9.366, 11.644], [7.23, 5.987, 10.618], [9.773, 7.464, 6.514], [3.448, 8.718, 5.47], [9.188, 4.302, 8.644], [2.51, 0.722, 12.091], [3.411, 1.947, 7.129], [8.315, 5.859, 11.816], [0.634, 7.739, 5.625], [0.19, 2.734, 12.085], [2.069, 1.305, 7.787], [2.331, 9.596, 12.468], [1.295, 6.948, 12.659], [8.878, 8.643, 11.949], [0.857, 5.582, 11.824], [7.863, 2.987, 10.655], [2.666, 6.396, 6.422], [0.243, 10.16, 9.012], [9.057, 8.492, 10.332], [3.226, 3.366, 10.395], [7.925, 4.688, 15.555], [9.349, 5.873, 6.442], [5.9, 9.821, 10.114], [1.189, 8.47, 12.043], [1.125, 8.242, 10.428], [8.902, 1.745, 8.51], [5.269, 1.864, 10.908], [9.834, 4.478, 7.155], [4.572, 5.629, 10.757], [7.816, 3.043, 12.299], [10.44, 2.798, 10.47], [1.863, 9.152, 7.31], [10.144, 7.732, 8.091], [6.03, 9.548, 5.6], [9.42, 3.087, 6.35], [0.948, 4.583, 7.304], [9.185, 1.55, 6.91], [3.348, 5.159, 8.487], [5.776, 6.68, 10.551], [7.209, 9.273, 7.936], [2.166, 7.961, 6.196], [6.545, 2.275, 12.986], [10.39, 8.629, 9.418], [7.808, 4.618, 12.718], [1.078, 0.036, 7.672], [4.611, 9.432, 7.779], [5.838, 8.989, 8.734], [5.655, 7.423, 9.122], [3.827, 2.491, 21.507], [4.515, 5.87, 21.987], [1.707, 4.274, 26.478], [5.079, 7.428, 19.981], [8.525, 8.074, 22.241], [4.146, 0.765, 26.527], [8.157, 10.075, 19.208], [7.085, 3.166, 17.793], [1.742, 2.528, 24.521], [6.622, 10.112, 20.552], [1.706, 0.774, 26.474], [6.959, 7.769, 26.478], [1.066, 5.797, 18.47], [5.584, 4.268, 25.004], [0.335, 4.271, 25.002], [8.252, 6.017, 26.102], [8.622, 3.347, 21.507], [2.193, 2.027, 22.53], [3.156, 8.868, 20.379], [1.263, 4.691, 20.363], [2.311, 6.499, 20.975], [4.149, 4.267, 26.528], [5.583, 0.766, 25.005], [9.396, 0.77, 26.53], [0.631, 8.222, 19.964], [1.744, 9.519, 24.52], [10.059, 6.01, 21.058], [9.399, 4.269, 26.528], [8.396, 0.865, 22.423], [4.348, 0.347, 19.106], [9.715, 2.522, 24.712], [8.456, 7.978, 19.729], [6.415, 8.646, 18.183], [8.25, 9.517, 26.103], [9.72, 9.522, 24.714], [4.467, 2.517, 24.714], [8.261, 3.732, 19.485], [5.829, 0.749, 22.851], [6.994, 6.02, 24.519], [9.718, 6.02, 24.709], [6.541, 5.002, 20.084], [4.818, 0.776, 20.988], [9.815, 9.713, 17.701], [9.869, 1.632, 21.118], [8.249, 2.519, 26.105], [4.468, 9.516, 24.712], [6.995, 9.514, 24.521], [6.958, 4.271, 26.475], [1.708, 7.768, 26.472], [7.108, 9.52, 22.463], [1.745, 6.016, 24.516], [4.923, 4.144, 20.975], [8.417, 5.468, 18.498], [4.469, 6.017, 24.712], [0.333, 0.773, 25.004], [6.139, 2.419, 20.644], [3.157, 0.207, 22.138], [5.757, 3.941, 22.839], [1.491, 9.813, 21.366], [7.129, 2.454, 22.478], [9.4, 7.767, 26.524], [1.078, 3.611, 22.053], [0.336, 7.768, 25.0], [5.587, 7.766, 25.005], [3.0, 6.016, 26.1], [2.998, 2.519, 26.103], [4.148, 7.766, 26.528], [4.352, 8.886, 18.636], [3.0, 9.516, 26.102], [6.992, 2.518, 24.522], [6.956, 0.768, 26.475], [6.941, 6.717, 19.01], [1.068, 9.82, 15.43], [5.613, 8.243, 22.59], [6.006, 5.868, 17.301], [5.426, 3.687, 15.66], [3.758, 7.363, 21.521], [3.349, 9.49, 14.608], [10.323, 3.527, 19.608], [0.577, 0.768, 22.826], [0.481, 8.27, 22.45], [1.527, 6.666, 15.852], [6.314, 9.967, 16.276], [3.508, 7.102, 17.741], [3.101, 8.116, 22.864], [3.136, 4.25, 19.852], [6.645, 4.372, 16.585], [7.171, 8.792, 15.44], [5.976, 0.676, 15.149], [2.893, 4.481, 16.814], [2.77, 2.195, 18.64], [4.596, 9.45, 16.55], [0.872, 10.199, 17.08], [8.617, 1.54, 19.483], [1.359, 1.225, 20.555], [9.864, 7.722, 21.074], [1.068, 1.376, 17.251], [2.255, 5.995, 17.216], [9.763, 10.063, 20.629], [0.876, 4.142, 12.597], [7.336, 0.357, 17.4], [2.164, 9.439, 17.931]]}, "structure_after_r2SCAN": {"cell_angstrom": [10.5, 10.5, 32.0], "elements": "O O O Si O Si Si Si O O O O O O Si O Si Si O O O O O O Si O Si O O Si Si Si O Si O O O Si Si O O O O O O O O Si O O O Si O Si O O O O O O Si O Si O Si O Si O Si O Si O O O O O O O Hf O O O O O O Hf Hf Hf O Hf O Hf O O Hf O O O O O O O O O O Hf O O Hf O O O O Hf O Hf Hf O O O O Hf O Hf O O Hf O O O Hf Hf O O Hf Hf Hf Hf O Hf Hf O O Hf O O O O Tc Na O O O O Tc O O O Tc O O O Na O Tc O O Tc O Tc O O O O", "tags": "101000111111111001111000110001010101111100111011101011100000001001110000112112112122122211111222121211211222112211112222212112211111212222212221111111111111111111111111111111", "positions_angstrom": [[5.706, 7.834, 11.741], [4.009, 0.845, 6.066], [1.162, 1.466, 12.414], [4.506, 9.771, 6.181], [3.148, 3.468, 6.534], [2.521, 4.906, 7.13], [3.282, 4.938, 10.073], [9.094, 2.961, 9.574], [5.382, 10.327, 12.661], [9.843, 5.693, 11.235], [9.271, 2.447, 12.787], [10.318, 9.122, 12.554], [1.891, 5.534, 10.584], [8.412, 7.261, 12.645], [5.272, 1.448, 12.467], [4.399, 2.02, 8.426], [7.486, 9.611, 6.373], [3.971, 1.982, 9.991], [3.699, 1.523, 12.978], [2.965, 0.803, 10.534], [7.704, 9.695, 12.1], [7.993, 0.663, 6.231], [10.472, 0.589, 6.616], [8.596, 8.468, 5.958], [6.183, 9.383, 11.643], [7.231, 6.0, 10.634], [9.773, 7.464, 6.514], [3.448, 8.718, 5.47], [9.188, 4.302, 8.644], [2.541, 0.707, 12.113], [3.411, 1.947, 7.129], [8.333, 5.876, 11.818], [0.634, 7.739, 5.625], [0.212, 2.72, 12.078], [2.069, 1.305, 7.787], [2.363, 9.587, 12.467], [1.31, 6.939, 12.643], [8.901, 8.646, 11.957], [0.862, 5.577, 11.817], [7.876, 3.003, 10.649], [2.666, 6.396, 6.422], [0.243, 10.16, 9.012], [9.077, 8.477, 10.339], [3.249, 3.366, 10.396], [9.408, 5.592, 15.803], [9.349, 5.873, 6.442], [5.898, 9.825, 10.11], [1.221, 8.467, 12.046], [1.15, 8.249, 10.422], [8.902, 1.745, 8.51], [5.291, 1.85, 10.894], [9.834, 4.478, 7.155], [4.568, 5.646, 10.755], [7.843, 3.058, 12.296], [10.454, 2.787, 10.46], [1.863, 9.152, 7.31], [10.144, 7.732, 8.091], [6.03, 9.548, 5.6], [9.42, 3.087, 6.35], [0.948, 4.583, 7.304], [9.185, 1.55, 6.91], [3.348, 5.159, 8.487], [5.777, 6.692, 10.562], [7.209, 9.273, 7.936], [2.166, 7.961, 6.196], [6.555, 2.316, 12.951], [10.404, 8.625, 9.426], [7.863, 4.626, 12.715], [1.078, 0.036, 7.672], [4.611, 9.432, 7.779], [5.838, 8.989, 8.734], [5.655, 7.423, 9.122], [4.188, 2.945, 21.323], [5.153, 6.362, 22.018], [2.128, 4.82, 26.567], [5.788, 8.005, 20.099], [8.938, 8.39, 22.357], [4.567, 1.31, 26.617], [8.497, 10.518, 19.231], [8.144, 3.743, 17.602], [2.163, 3.073, 24.61], [7.04, 10.554, 20.681], [2.127, 1.32, 26.563], [7.38, 8.314, 26.568], [1.766, 6.408, 18.307], [6.005, 4.814, 25.094], [0.757, 4.816, 25.091], [8.673, 6.563, 26.191], [9.215, 3.676, 21.556], [2.606, 2.7, 22.545], [4.14, 9.804, 20.854], [1.834, 5.406, 20.327], [3.202, 7.335, 20.742], [4.57, 4.812, 26.618], [6.004, 1.312, 25.095], [9.818, 1.315, 26.619], [1.308, 9.196, 20.572], [2.165, 10.064, 24.609], [10.72, 6.729, 20.943], [9.821, 4.814, 26.617], [8.876, 1.374, 22.732], [4.969, 0.975, 19.144], [10.136, 3.067, 24.801], [9.044, 8.411, 19.741], [6.999, 9.242, 18.256], [8.671, 10.062, 26.193], [10.141, 10.068, 24.804], [4.888, 3.062, 24.804], [8.965, 4.15, 19.532], [6.354, 1.266, 22.928], [7.415, 6.565, 24.608], [10.139, 6.565, 24.798], [7.076, 5.395, 20.024], [5.201, 1.18, 21.177], [10.389, 10.148, 18.031], [10.293, 1.834, 21.265], [8.67, 3.064, 26.194], [4.89, 10.061, 24.801], [7.416, 10.059, 24.61], [7.38, 4.816, 26.564], [2.129, 8.313, 26.561], [7.772, 10.107, 22.547], [2.166, 6.561, 24.605], [5.444, 4.578, 20.963], [9.046, 5.936, 18.569], [4.89, 6.562, 24.801], [0.754, 1.318, 25.094], [6.622, 2.851, 20.764], [3.734, 0.972, 22.772], [6.173, 4.408, 22.878], [2.316, 10.176, 22.333], [7.589, 2.976, 22.565], [9.821, 8.313, 26.614], [1.811, 4.469, 22.09], [0.757, 8.314, 25.089], [6.008, 8.312, 25.094], [3.421, 6.562, 26.19], [3.42, 3.064, 26.192], [4.57, 8.312, 26.618], [4.96, 9.51, 18.856], [3.421, 10.061, 26.192], [7.413, 3.063, 24.611], [7.377, 1.313, 26.564], [7.516, 7.172, 19.08], [1.591, 10.18, 15.769], [6.089, 8.797, 22.652], [7.01, 6.617, 17.156], [6.967, 4.642, 15.407], [4.574, 7.959, 21.702], [3.649, 9.297, 14.914], [10.984, 4.134, 19.612], [1.025, 1.316, 23.026], [0.816, 8.696, 22.851], [2.724, 7.399, 15.804], [6.777, 10.398, 16.316], [4.377, 7.519, 17.997], [3.518, 8.55, 22.978], [3.699, 4.909, 19.847], [7.994, 5.196, 16.592], [7.618, 9.23, 15.448], [6.254, 1.042, 15.192], [3.737, 5.037, 16.825], [3.226, 2.635, 19.026], [5.088, 9.83, 16.718], [1.462, 10.568, 17.422], [9.191, 1.949, 19.522], [1.817, 1.539, 20.889], [10.353, 8.414, 21.22], [1.682, 1.734, 17.578], [3.143, 6.559, 17.242], [9.681, 10.385, 20.987], [0.885, 4.134, 12.58], [7.89, 0.838, 17.321], [2.753, 9.756, 18.248]]}, "run_times": ["melt and quench of 2 cells with the learned potential PET-MAD, 64 runs (174 atoms): 2,402 to 5,936 s each on 4 vCPUs (AMD EPYC, Intel Xeon).", "r²SCAN relaxation, 128 runs (174 atoms): 200 to 1,229 s each on 16 vCPUs (AMD EPYC, Intel Xeon).", "HSE06 single point, 3 runs (174 atoms): 1,116 to 1,695 s each on 16 vCPUs (Intel Xeon)."]}